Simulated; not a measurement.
{"formula": "Cu2ZnGeSe4", "space_group": "I-4", "property": "relaxed structure and ground state", "method": {"name": "revPBE+D3", "program": "dft", "in_general": "The crystal is relaxed with density functional theory in a plane-wave PAW code, using revPBE+D3, with spin. That is revPBE, a GGA functional, with the D3(BJ) correction for dispersion forces. DFT starts from a learned potential's guess (PET-MAD or PET-OMat) where that lies near the starting structure, and from the starting structure too where the guess goes far. A few collinear magnetic orders are tried wherever a moment survives, and the relaxation keeps the starting symmetry unless such an order lowers it. All this is at 0 K, for perfectly ordered crystals, without zero-point energy, spin–orbit coupling or a Hubbard U."}, "values": {"volume_Å3_per_atom": 21.26, "density_g_per_cm3": 5.67, "formation_energy_eV_per_atom": -0.26, "band_gap_eV": 0.09, "least_direct_gap_eV": 0.09, "magnetic_order": "none"}, "structure": {"cell": {"a": 5.552, "c": 11.031}, "sites": [["Cu", "2a", 0, 0, 0], ["Cu", "2c", 0, 0.5, 0.25], ["Zn", "2b", 0, 0, 0.5], ["Ge", "2d", 0, 0.5, 0.75], ["Se", "8g", 0.2437, 0.2467, 0.1251]], "relaxed_in": "revPBE+D3", "starting_structure": "a calculated one from the Open Quantum Materials Database", "before_relaxation": {"space_group": "I-4", "cell": {"a": 5.679, "c": 11.235}, "sites": [["Cu", "2a", 0, 0, 0], ["Cu", "2c", 0, 0.5, 0.25], ["Zn", "2b", 0, 0, 0.5], ["Ge", "2d", 0, 0.5, 0.75], ["Se", "8g", 0.2434, 0.2463, 0.1252]]}}, "notes_on_the_results": {"notes": ["Relaxed Cu₂ZnGeSe₄: space group I-4, 8 atoms in the primitive cell, 21.26 Å³ per atom, 5.67 g/cm³", "Neighbours: Cu1 has 4 Se at 2.37 Å [CuSe₄ tetrahedron]. Cu2 has 4 Se at 2.39 Å [CuSe₄ tetrahedron]. Zn has 4 Se at 2.43 Å [ZnSe₄ tetrahedron]. Ge has 4 Se at 2.41 Å [GeSe₄ tetrahedron]. Se has 2 Cu at 2.37 and 2.39 Å, 1 Ge at 2.41 Å and 1 Zn at 2.43 Å. The shortest Cu–Cu distance is 3.91 Å, Cu–Zn 3.91 Å, Cu–Ge 3.91 Å and Zn–Ge 3.91 Å.", "Formation energy: −0.260 eV per atom, from fcc Cu (space group Fm-3m), hcp Zn (space group P6_3/mmc), Ge (space group Fd-3m) and trigonal Se (space group P3_121).", "Magnetism: no moments. No lower state came from starting with parallel spins.", "Band gap (revPBE+D3): 0.09 eV, direct, at Γ."]}, "run_times": {"this_calculation": ["The learned potential PET-MAD, first guess at the structure, which DFT may not use (8 atoms): 13 s on 4 vCPUs (AMD EPYC).", "revPBE+D3 single point, 5 runs (8 atoms): from 9 s (4×4×4 k-mesh, spin-polarised) to 23 s (600 k-points) on 4 vCPUs (AMD EPYC), summing to 76 s.", "revPBE+D3 relaxation (8 atoms, 245 k-points, 5 steps): 27 s on 4 vCPUs (AMD EPYC).", "revPBE+D3 single point with band energies, 3 runs (8 atoms, 245 k-points): from 9 s (bands at 3 k-points) to 33 s (bands at 168 k-points) on 4 vCPUs (AMD EPYC), summing to 51 s.", "s-dftd3, D3 dispersion energies at several volumes (8 atoms): 2 s on 4 vCPUs (AMD EPYC).", "Together these used 11 vCPU-minutes."]}}